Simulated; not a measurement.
{"formula": "BaFe2GeN2", "space_group": "P2_1/m", "property": "electric field gradients and quadrupole couplings", "method": {"name": "r²SCAN", "program": "dft", "known_error": "In our tests on 74 crystals, none a known magnet or with a U, 83 quadrupole couplings lay typically 10% from the measured ones, but small ones can be far off, and in four salts with nearly degenerate d orbitals Fe's Mössbauer splittings were mostly 1.6 to 3 times too large."}, "notes": ["The gradients are for atoms at rest. Vzz is the tensor's principal value of largest size. A coupling is the size of eQVzz/h, for the isotope's tabulated quadrupole moment Q (Stone, IAEA, INDC(NDS)-0833, 2021). A site's number counts its element's sites in the structure's order.", "The gradients are those of the magnetic state, whose order, uneven filling of the orbitals or slight distortion can give a site a gradient or an asymmetry that the structure's symmetry forbids. Where it makes a site's atoms differ, the largest is given. An NQR line leaves out the hyperfine field of that order, which would split it.", "The remaining notes are on the crystal's structure and ground state.", "r²SCAN can give a metal moments that are too large, or that the real one lacks, and can choose the wrong order."], "caution": "Some of these results are doubtful; see the notes after them.", "values": {"sites": {"Ba": {"Vzz_1e21_V_per_m2": 6.5, "asymmetry": 0.78, "isotope": "137Ba", "quadrupole_coupling_size_MHz": 37.1, "highest_NQR_line_MHz": 20.3}, "Fe": {"Vzz_1e21_V_per_m2": -3.95, "asymmetry": 0.29}, "Ge": {"Vzz_1e21_V_per_m2": 9.46, "asymmetry": 0.96, "isotope": "73Ge", "quadrupole_coupling_size_MHz": 44.8, "highest_NQR_line_MHz": 6.87}, "N1": {"Vzz_1e21_V_per_m2": 1.76, "asymmetry": 0.49, "Vzz_axis": "at 87° to its shortest bond (to Fe)", "isotope": "14N", "quadrupole_coupling_size_MHz": 0.869, "highest_NQR_line_MHz": 0.759}, "N2": {"Vzz_1e21_V_per_m2": 1.93, "asymmetry": 0.45, "Vzz_axis": "at 85° to its shortest bond (to Fe)", "isotope": "14N", "quadrupole_coupling_size_MHz": 0.953, "highest_NQR_line_MHz": 0.823}}}, "structure": {"cell": {"a": 6.486, "b": 4.974, "c": 7.391, "beta": 111.7}, "sites": [["Ba", "2e", 0.1814, 0.25, 0.3477], ["Fe", "4f", 0.3622, 0.5003, 0.8083], ["Ge", "2e", 0.701, 0.25, 0.9384], ["N", "2e", 0.1647, 0.25, 0.7213], ["N", "2e", 0.6131, 0.25, 0.3465]], "relaxed_in": "r²SCAN", "starting_structure": "a calculated one from the Alexandria database"}, "ground_state": {"method": "r²SCAN", "program": "dft", "energy_above_hull_meV_per_atom": 135, "magnetic_order": "antiferromagnetic"}, "notes_on_the_results": {"notes": ["By Löwdin's projections, N1's p orbital along the axis of Vzz holds 1.34 electrons, and the two across it 1.35 each on average; N2's p orbital along the axis of Vzz holds 1.35 electrons, and the two across it 1.35 each on average. These counts move charge from anions to cations, so they compare only between sites with like neighbours, and to about 0.03 electron. In our tests an imbalance of under 0.2 electron followed the gradient poorly.", "At Ba, Fe and Ge, a coarser mesh of k-points may change the gradient by up to a quarter, or by 0.04 × 10²¹ V/m² where it is small.", "Where the asymmetry is near 1, Vzz's sign and axis say little.", "The remaining notes are on the crystal's structure and ground state.", "Without a U, r²SCAN may turn an insulating nitride with moments into a metal: in our tests HSE06 opened a gap of over 0.3 eV in 12 of 40 such metals."]}, "run_times": {"this_property": ["r²SCAN single point with electric field gradients, 2 runs (24 atoms, spin-polarised): 91 s (210 k-points) and 2.0 min (432 k-points) on 16 vCPUs (AMD EPYC).", "r²SCAN single point (24 atoms, 210 k-points, spin-polarised): 86 s on 16 vCPUs (AMD EPYC).", "Together these used 80 vCPU-minutes."]}}